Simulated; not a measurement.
{"formula": "BaLa2Cr2TiO9", "space_group": "Cmmm", "property": "altermagnetism and spin splitting", "method": {"name": "r²SCAN+U (U = 1 eV on Cr and 1.4 eV on Ti)", "program": "dft", "known_error": "Its classing of a given order agreed with a second analysis for all 137 antiferromagnets in our tests, so it is as sure as the calculated order and structure."}, "notes": ["The remaining notes are on the crystal's structure and ground state.", "In our tests on oxides, the gap in r²SCAN with a U missed measured ones by 0.5 eV on average, and was about as often too wide as too narrow.", "r²SCAN+U can choose the wrong magnetic order, or give one to a crystal that really has none."], "values": {"is_altermagnet": false, "largest_spin_moment_within_a_sphere_μB": 2.34}, "structure": {"cell": {"a": 5.571, "b": 16.546, "c": 3.916}, "sites": [["Ba", "2a", 0, 0, 0], ["La", "4i", 0, 0.329, 0], ["Cr", "4j", 0, 0.1672, 0.5], ["Ti", "2c", 0.5, 0, 0.5], ["O", "2b", 0.5, 0, 0], ["O", "4f", 0.25, 0.25, 0.5], ["O", "4i", 0, 0.1738, 0], ["O", "8q", 0.2375, 0.4135, 0.5]], "relaxed_in": "r²SCAN+U (U = 1 eV on Cr and 1.4 eV on Ti)", "starting_structure": "a calculated one from the Materials Project"}, "ground_state": {"method": "r²SCAN+U", "program": "dft", "energy_above_hull_meV_per_atom": 19, "magnetic_order": "antiferromagnetic"}, "notes_on_the_results": {"notes": ["In the calculated order, spins are opposed in all of the Cr–Cr pairs at 3.91 Å and in 1/5 at 5.53 Å. The real crystal's pattern can be another.", "It isn't an altermagnet, since a translation takes one spin's atoms to the other's, which makes the two spins' bands the same at every k-point. None of the orders that were searched is one."]}}